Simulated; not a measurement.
{"formula": "CoN2Se2", "space_group": "C2/m", "property": "orbital make-up of the electronic states", "method": {"name": "r²SCAN+rVV10, with Löwdin's projections of the states", "program": "our DFT code", "known_error": "In our tests on 61 crystals, our DFT code and VASP agreed within 0.05 eV on a centre and 1 point on a share nine times in ten, but another choice of orbitals often changes a share by 10 to 60% of itself, and typically moves a centre by 0.1 eV, or by 0.3 for an early metal's d and 0.7 for a metal's p."}, "notes": ["Our DFT code projects the states on free atoms' orbitals, made orthogonal by Löwdin's method, and our own script averages over energy, so counts and shares are approximate.", "A shell's centre is the mean energy of the middle 80% of its filled states, over all its element's atoms, and its marks are the means around their 10% and 90% points. Its count includes its share of the bonds, so a formally empty shell has one too.", "What a shell has below the lowest energy that is counted, as in the 2s bands of N, O and F, is left out, so its count can be short.", "Energies are from the Fermi level, and states are counted down to −12 eV. A shell may have gaps between its marks, so its centre is a mean and needn't be a level. Weight in a distant band can pull a mark far out, and the centre too.", "Densities of states are of both spins, and are converged to about 5%, except beside narrow peaks and in dips. Those at the Fermi level are averaged over about 0.1 eV, so beside a steep edge they take in its tail.", "The rest of the states lies in shells that aren't named, such as most elements' outer s, or in no orbital, as between the atoms. Most metals' empty p shells aren't projected on, so their neighbours' counts and shares take in part of that weight.", "These states are calculated without spin–orbit coupling, which would split Se 4p."], "structure": {"cell": {"a": 5.767, "b": 3.32, "c": 9.955, "beta": 93.82}, "sites": [["Co", "2a", 0, 0, 0], ["N", "4i", 0.0298, 0, 0.4489], ["Se", "4i", 0.3171, 0, 0.862]], "relaxed_in": "r²SCAN+rVV10", "starting_structure": "a calculated one from the Alexandria database"}, "values": {"filled_shells": {"Co 3d": {"electrons_per_atom": 7.7, "centre_eV": -1.66, "lower_mark_eV": -3.7, "upper_mark_eV": -0.4}, "N 2p": {"electrons_per_atom": 3.0, "centre_eV": -6.68, "lower_mark_eV": -8.6, "upper_mark_eV": -5.4}, "Se 4p": {"electrons_per_atom": 4.2, "centre_eV": -3.07, "lower_mark_eV": -5.3, "upper_mark_eV": -0.7}}, "states_at_the_fermi_level_per_eV_per_atom": 0.4, "mean_states_per_eV_per_atom_in_ranges_from_the_fermi_level": {"−1.5 to 0 eV": 0.8, "−0.3 to 0 eV": 0.57, "0 to 0.3 eV": 0.3, "0 to 1.5 eV": 0.19}, "shares_at_the_fermi_level_percent": {"Co 3d": 50, "Se 4p": 48, "the rest": 2}, "states_at_the_fermi_level_per_eV_per_atom_of_its_element": {"Co 3d": 1.0, "N 2p": 0.003, "Se 4p": 0.48}}, "ground_state": {"method": "r²SCAN+rVV10", "program": "our DFT code", "energy_above_hull_meV_per_atom": 89, "magnetic_order": "none"}, "notes_on_the_results": {"notes": ["Within 1.5 eV of the Fermi level the density of states, per eV and atom and averaged over about 0.1 eV, is highest (1.16) at −1.00 eV. It stays above half of that from −1.28 to −0.18 eV. Within 1.5 eV of the Fermi level it is lowest (0.062) at +1.15 eV."]}, "run_times": {"this_property": ["Our DFT code, r²SCAN+rVV10 single point with density of states (5 atoms, 576 k-points, 3,703-point k-mesh for the density of states): 24 s on 16 vCPUs (AMD EPYC)."]}}